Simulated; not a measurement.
{"formula": "VCrRu", "space_group": "Amm2", "property": "relaxed structure and formation energy", "method": {"name": "r²SCAN", "program": "dft", "known_error": "On magnetic metals in our tests, it missed measured formation enthalpies by 0.08 eV per atom and volumes by 2% on average. Its competing phases and elements may have used any of our builds. Put on one zero, their energies agreed within 0.13 meV per atom in nine of ten, but about one magnetic run in fifty ended in another state."}, "notes": ["A learned potential took the relaxation's first steps, and DFT finished it. No distortion of lower symmetry was looked for, except any that an order of spins or orbitals brings, so the crystal may be unstable against one.", "The hull is built from a list of measured and predicted phases of these elements, in the same method. Most of those were relaxed by a learned potential and then loosely by DFT, which in a few left the potential's cell as it was.", "In our tests the cohesive energies of 22 transition metals missed by 0.4 eV per atom on average, and a compound carries its elements' errors in proportion.", "The states at the Fermi level are averaged over about 0.1 eV.", "A label such as V1 counts that element's sites, in the structure's order.", "The formation energy is relative to bcc V, antiferromagnetic bcc Cr and hcp Ru.", "Our list of phases has no other structure of this formula, so none was compared.", "r²SCAN puts the magnetic metals Cr, Fe and Co too low in energy beside many of their compounds, so one that has been made can seem unstable, most of all where that element is among its competing phases. In our tests, the formation energies of CoSb, Co₂P, Zr₂Co, HfCo₂, FeGe, FeSi and Cr₃Si lay about 0.1 to 0.2 eV per atom above measured ones, but those of Pt's alloys with Cr or Fe (CrPt₃, FePt, FePt₃ and Fe₃Pt) lay about as far below.", "r²SCAN can give a metal moments that are too large, or that the real one lacks, and can choose the wrong order."], "values": {"formation_energy_eV_per_atom": -0.162, "energy_above_hull_meV_per_atom": 57, "cohesive_energy_eV_per_atom": 4.98, "band_gap_eV": 0.0, "states_at_fermi_level_per_eV_per_atom": 0.68, "unenhanced_sommerfeld_coefficient_mJ_per_K2_per_mol_of_atoms": 1.6, "density_g_per_cm3": 8.56, "volume_Å3_per_atom": 13.19, "magnetic_order": "ferrimagnetic", "kind_of_order_is_decided_in_this_method": true, "net_moment_μB_per_formula_unit": 1.05, "dimensions_of_bonding": 3, "is_polar": true, "nearest_neighbours_Å": {"Cr–Cr": 2.48, "V–Ru": 2.53}, "neighbours": {"V1": "4 Ru (2 at 2.56 and 2 at 2.64 Å), 6 Cr (4 at 2.58 and 2 at 2.89 Å) and 4 V (2 at 2.96 and 2 at 2.98 Å)", "V2": "6 Ru (2 at 2.53 and 4 at 2.58 Å), 4 Cr (2 at 2.57 and 2 at 3.08 Å) and 4 V (2 at 2.96 and 2 at 2.98 Å)", "Cr1": "4 Cr (2 at 2.48 and 2 at 2.96 Å), 6 Ru (4 at 2.58 and 2 at 2.71 Å) and 4 V (2 at 2.89 and 2 at 3.08 Å)", "Cr2": "4 Cr (2 at 2.48 and 2 at 2.96 Å), 6 V (2 at 2.57 and 4 at 2.58 Å) and 4 Ru (2 at 2.96 and 2 at 3.04 Å)", "Ru1": "4 V (2 at 2.53 and 2 at 2.64 Å), 6 Cr (4 at 2.58 and 2 at 3.04 Å) and 4 Ru at 2.96 Å", "Ru2": "6 V (2 at 2.56 and 4 at 2.58 Å), 4 Cr (2 at 2.71 and 2 at 2.96 Å) and 4 Ru at 2.96 Å"}, "lowest_mixture_of_other_formulas": [{"formula": "V5Ru3", "space_group": "Cmmm", "share_of_atoms": 0.333, "formation_energy_eV_per_atom": -0.367, "structure_is_from": "Alexandria"}, {"formula": "V3Ru5", "space_group": "Pbam", "share_of_atoms": 0.333, "formation_energy_eV_per_atom": -0.29, "structure_is_by_analogy": true}, {"formula": "Cr", "share_of_atoms": 0.333}], "energy_above_that_mixture_meV_per_atom": 57}, "structure": {"cell": {"a": 2.959, "b": 4.218, "c": 12.681}, "sites": [["V", "2a", 0, 0, 0], ["V", "2a", 0, 0, 0.3339], ["Cr", "2a", 0, 0, 0.6564], ["Cr", "2b", 0.5, 0, 0.4992], ["Ru", "2b", 0.5, 0, 0.1722], ["Ru", "2b", 0.5, 0, 0.8354]], "relaxed_in": "r²SCAN", "before_relaxation": {"source": "a calculated one from the Alexandria database", "space_group": "Amm2", "cell": {"a": 2.95, "b": 4.213, "c": 12.63}, "sites": [["V", "2a", 0, 0, 0], ["V", "2a", 0, 0, 0.3382], ["Cr", "2a", 0, 0, 0.6515], ["Cr", "2b", 0.5, 0, 0.5002], ["Ru", "2b", 0.5, 0, 0.1716], ["Ru", "2b", 0.5, 0, 0.8328]]}}, "run_times": {"relaxation_and_ground_state": ["The learned potential PET-OMat, first guess at the structure, which DFT may not use (6 atoms): 9 s on 4 vCPUs (Intel Xeon).", "r²SCAN single point, 3 runs (6 atoms, spin-polarised): from 29 s (120 k-points) to 84 s (540 k-points, light settings) on 4 vCPUs (AMD EPYC), summing to 3.2 min.", "r²SCAN relaxation, 2 runs (spin-polarised): 21 s (6 atoms, 486 k-points, 7 steps) and 61 s (12 atoms, 243 k-points, 10 steps) on 16 vCPUs (AMD EPYC).", "r²SCAN single point, 13 runs (6 atoms): from 12 s (560 k-points, light settings) to 37 s (1,080 k-points, spin-polarised) on 4 vCPUs (AMD EPYC), summing to 4.7 min.", "r²SCAN single point, 15 runs (12 atoms, spin-polarised): from 16 s (336 k-points, light settings) to 79 s (378 k-points, light settings) on 16 vCPUs, summing to 6.9 min.", "r²SCAN single point with band energies (6 atoms, 1,080 k-points, bands at 432 k-points, spin-polarised): 29 s on 16 vCPUs (AMD EPYC).", "Together these used 2.9 vCPU-hours."]}}